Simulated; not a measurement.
{"series": "Guests put into the same voids of amorphous W₂N, in which only the guest changes", "guest": "V", "host": "amorphous W₂N", "what": "One extra V atom, put in turn into each cell's roomiest void and the roomiest that lies 4.5 Å or more from that, and the lowest way that was found out of the place in which it comes to rest. That can be the site of a host atom, which it has pushed away. These are single hops, often uphill or with neighbours moving too, and not a path across the film.", "method": "Plane-wave PAW DFT in our DFT code, in neutral cells at the host's own lattice, with a Gaussian smearing of 0.1 eV and no vibrational terms. r²SCAN relaxed the atoms to about 0.025 eV/Å, and ran climbing-image elastic bands to 0.06, at the one k-point (¼, ¼, ¼) and without the program's default test that a top has only one unstable direction. Its energies are single points with a search for lower electronic states, on a shifted 2×2×2 mesh, with a smooth cutoff centred on 510 eV, and are extrapolated to no smearing. PBEsol and RPBE have the same structures, scaled to the host's volume in that functional, with no relaxation or search of their own, so a very low barrier can come out negative. They start from r²SCAN's state, or for a foreign guest from V to Ni afresh, with a moment on it.", "search": "The learned potential PET-MAD-S 1.6 let the guest fall, up to six times, to any lower state that it found within 2 Å or behind a barrier under 0.3 eV. It then pulled it in up to 16 directions until it rested in a well 2 Å or more away, and relaxed up to six of those paths. r²SCAN ran up to four of the lowest. From r²SCAN's start, another learned potential then made bands to up to 32 points around the guest, and r²SCAN ran up to three of the lowest. Where r²SCAN met a lower start, both searches proposed again from there, for up to six rounds in all. r²SCAN's lowest band from the last start that moves the guest 1.8 Å or more is given, with any that ends in a well preferred.", "definitions": "The solution energy is the cell's with the guest, less the host's and that of an atom of the guest's element. Where the host relaxed to a lower state once the guest was taken out, that state is the reference (host_settled_by_eV). The barrier is the path's top over its start, and the top over the element is the sum of those two. Any settling of the glass along the path counts in its top and end. Where the guest's resting place includes the chief moves of a still lower state, which the same cell reached once a guest was taken out in another run, that one is the reference (host_settled_in_another_run_by_eV). An element's reference is its crystal, relaxed in each functional: body-centred cubic V. A rate is (kT/h) exp(−barrier/kT), with that prefactor assumed, for a guest that is already at the start. It ignores the hop back, and so is no rate of diffusion. Neighbours lie within 0.45 Å of the sum of the two covalent radii. Charges and volumes are Bader's, and are null where the program warned of unstable basins at or beside the guest, and for Be, whose charges proved erratic. Moments are Hirshfeld's, and in a host that is otherwise no magnet a small one on the cell alone may be an artefact. atoms_near lists those within 3.6 Å of the guest, by their x, y and z from it in Å. band is at the one k-point, and gives each image's distance of the guest from its start in Å, and its energy in eV. Of the other bands, an unfinished one was usually stopped as too high, so its top is no saddle, and one to no well ends under 0.05 eV below its top. band's_warnings are the program's own codes. estimated_change_at_a_relaxed_volume_eV comes from the pressures and the bulk modulus, and isn't included in any value.", "lab_check": "This missed its check. It rests on three loose measurements of Cu's activation energy, with a mark of 25% on average. The last probably includes the energy of solution, and our mean top over the element is 58% under it. We found no value that we could use for amorphous Ta–N, Ta–Si–N, Ti–Si–N, W–N or a carbide. In 32 scored cases in metallic glasses the same barrier was on average 53% off, and too low in all. So these single hops' barriers and rates shouldn't be taken for those of long-range diffusion. No solution energy was checked.", "known_errors": "Sites differ, so in nitrides and carbides a case's mean solution energy has a standard error of about 0.24 eV (34% of its typical size), and its mean barrier one of 0.23 eV (18%). In other hosts those are 0.16 eV (26%) and 0.18 eV (16%). A missed path leaves a barrier too high, and a missed site leaves a solution energy too high and usually its barrier too low. A settling of the glass that no run exposed counts as binding, and leaves a solution energy too low. The later rounds of the search lowered the first round's top by over 0.1 eV in 161 of 791 voids. In 5% of hops the motion across the top is chiefly the host's, so the barrier of the guest's own step may differ. In 15 cases, a search twice as hard from another seed moved 90 solution energies by a mean of 0.24 eV (31% of their mean size): 22 down and 14 up by over 0.1 eV, and at worst by 2.0. It moved 88 barriers by a mean of 0.29 eV (22% of their mean size): 22 down and 24 up by over 0.1 eV, and at worst by 2.5. It moved those 15 cases' mean barriers by a mean of 0.16 eV (12% of their mean size). Going from the one k-point to the mesh moved 1309 barriers of voids and vacancies by a mean of 0.05 eV (5% of their mean size), and a 3×3×3 mesh then moved 16 voids' barriers by a mean of 0.02 eV (1% of their mean size). VASP's r²SCAN, on the same structures, differed from 23 barriers by a mean of 0.005 eV (0.5% of their mean size). The test of a top's order left 13 voids' barriers unchanged, 12 of them in metallic glasses. Three more, in trial cells of nitrides, gave no comparison, as the repeat found a lower start. No larger cell was tried.", "the_host": {"cells": "3 periodic cells with no surface, chosen from four or five for a low energy and no strong Bragg peak, though so small a cell can be partly ordered or demixed. Learned potentials quenched them from the melt (PET-MAD-S 1.6 at about 300 K/ps), with springs to keep hot anions from pairing. The learned PET-MAD-S 1.6 annealed each briefly and kept whichever of 520 or more local disturbances, swaps of unlike atoms among them, lowered it, and r²SCAN relaxed it to about zero stress. Such a glass can still settle further, and a deposited film can be more porous, less pure or crystalline.", "atoms_in_a_cell": {"N": 36, "W": 72}, "in_r²SCAN_without_spin": {"density_g_cm3": 16.05, "one_cell's_rough_bulk_modulus_GPa": 280, "states_at_the_Fermi_level_per_eV_and_atom": 0.44, "mean_Bader_charges_e": {"N": -1.51, "W": 0.76}}}, "over_the_voids": {"solution_energy_eV": {"count": 6, "r²SCAN's_range": [-0.46], "r²SCAN's_standard_error": 0.17, "methods'_agreement_beyond_0.05_eV": {"on_each_member's_sign": {"agree": 6, "disagree": 0}, "on_each_pair's_order": {"agree": 13, "disagree": 2}}}, "barrier_eV": {"count": 6, "r²SCAN's_range": [0.5, 1.46], "r²SCAN's_standard_error": 0.14, "methods'_agreement_beyond_0.05_eV": {"on_each_member's_sign": {"agree": 6, "disagree": 0}, "on_each_pair's_order": {"agree": 12, "disagree": 2, "too_close_to_tell": 1}}}, "top_over_the_element_eV": {"count": 6, "r²SCAN's_range": [-0.39], "r²SCAN's_standard_error": 0.18, "methods'_agreement_beyond_0.05_eV": {"on_each_member's_sign": {"agree": 3, "disagree": 0, "too_close_to_tell": 3}, "on_each_pair's_order": {"agree": 11, "disagree": 2, "too_close_to_tell": 2}}}}, "voids": [{"cell": 1, "solution_energy_eV": {"PBEsol": -1.7, "RPBE": -1.08}, "barrier_eV": {"r²SCAN": 0.98, "PBEsol": 1.16, "RPBE": 1.0}, "top_over_the_element_eV": {"r²SCAN": -0.39, "PBEsol": -0.53, "RPBE": -0.08}, "end_over_start_eV": {"r²SCAN": 0.49, "PBEsol": 0.44, "RPBE": 0.37}, "log10_of_the_hop's_rate_per_s": {"100 °C": {"r²SCAN": -0.3, "PBEsol": -2.8, "RPBE": -0.7, "spread": 2.5}, "400 °C": {"r²SCAN": 5.8, "PBEsol": 4.4, "RPBE": 5.6, "spread": 1.4}}, "in_r²SCAN": {"start's_distance_from_the_void_Å": 2.1, "at_the_start": {"neighbours": {"N": {"count": 4, "shortest_Å": 1.96, "mean_Å": 2.0}, "W": {"count": 9, "shortest_Å": 2.61, "mean_Å": 2.93}}, "charge_e": 1.43, "volume_Å³": 8.6, "moment_μB": 0.0}, "host_atoms_displaced_over_1_Å_at_the_start": {}, "rise_in_the_cell's_pressure_on_insertion_GPa": -0.23, "estimated_change_at_a_relaxed_volume_eV": {"solution_energy": 0.0, "barrier": 0.0}, "at_the_top": {"neighbours": {"N": {"count": 4, "shortest_Å": 1.95, "mean_Å": 2.12}, "W": {"count": 9, "shortest_Å": 2.71, "mean_Å": 3.1}}, "charge_e": 1.44, "volume_Å³": 10.2, "moment_μB": 1.5, "cell's_moment_μB": 1.4, "moment's_size_in_each_method_μB": {"r²SCAN": 1.5, "PBEsol": 0.5, "RPBE": 1.1}, "atoms_near": "N 0.07 1.84 -0.64; N -0.87 -0.09 1.80; N 0.72 -1.89 -0.18; N 0.20 -0.50 -2.45; W -0.67 -2.28 1.29; W 1.87 -1.25 -1.73; W -1.43 2.45 0.57; N 1.33 1.35 2.20; W 0.77 -0.40 2.98; W 1.25 1.46 -2.44; W 1.55 2.67 0.67; W -2.84 -0.75 1.40; W 2.28 -2.05 1.27; N -2.47 1.33 -2.12; W -3.39 1.06 -0.37"}, "moving_most_across_the_top": "the guest", "at_the_end": {"neighbours": {"N": {"count": 3, "shortest_Å": 1.86, "mean_Å": 1.97}, "W": {"count": 8, "shortest_Å": 2.6, "mean_Å": 2.88}}, "charge_e": 1.31, "volume_Å³": 9.8, "moment_μB": 0.0}, "jump_Å": 2.66, "neighbours_left_behind": 10, "other_atoms_that_moved_over_1_Å": [], "band": [[0.0, 0.0], [0.1, 0.09], [1.0, 0.99], [1.7, 0.72], [1.8, 0.66], [2.0, 0.52], [2.1, 0.17], [2.3, 0.5], [2.7, 0.51]], "band's_warnings": ["neb_end_point"], "other_bands'_tops_eV": ["0.99", "3.46 (unfinished)", "3.57 (unfinished)", "4.94 (unfinished)"], "moved_with_spin": true}}, {"cell": 1, "solution_energy_eV": {"PBEsol": -0.98, "RPBE": -0.51}, "barrier_eV": {"r²SCAN": 1.04, "PBEsol": 0.96, "RPBE": 0.98}, "top_over_the_element_eV": {"r²SCAN": 0.2, "PBEsol": -0.01, "RPBE": 0.47}, "end_over_start_eV": {"r²SCAN": 0.28, "PBEsol": 0.28, "RPBE": -0.01}, "log10_of_the_hop's_rate_per_s": {"100 °C": {"r²SCAN": -1.2, "PBEsol": -0.1, "RPBE": -0.4, "spread": 1.1}, "400 °C": {"r²SCAN": 5.4, "PBEsol": 5.9, "RPBE": 5.8, "spread": 0.5}}, "in_r²SCAN": {"start's_distance_from_the_void_Å": 0.8, "at_the_start": {"neighbours": {"N": {"count": 4, "shortest_Å": 1.91, "mean_Å": 2.11}, "W": {"count": 9, "shortest_Å": 2.6, "mean_Å": 3.01}}, "charge_e": 1.3, "volume_Å³": 9.9, "moment_μB": 1.1, "cell's_moment_μB": 1.1, "moment's_size_in_each_method_μB": {"r²SCAN": 1.1, "PBEsol": 0.4, "RPBE": 0.7}}, "host_atoms_displaced_over_1_Å_at_the_start": {}, "rise_in_the_cell's_pressure_on_insertion_GPa": 0.97, "estimated_change_at_a_relaxed_volume_eV": {"solution_energy": -0.02, "barrier": 0.01}, "at_the_top": {"neighbours": {"N": {"count": 6, "shortest_Å": 2.05, "mean_Å": 2.26}, "W": {"count": 10, "shortest_Å": 2.51, "mean_Å": 3.11}}, "charge_e": 1.37, "volume_Å³": 9.2, "moment_μB": 0.8, "cell's_moment_μB": 0.4, "moment's_size_in_each_method_μB": {"r²SCAN": 0.8, "PBEsol": 0.0, "RPBE": 0.0}}, "moving_most_across_the_top": "the guest", "at_the_end": {"neighbours": {"N": {"count": 4, "shortest_Å": 1.93, "mean_Å": 2.14}, "W": {"count": 9, "shortest_Å": 2.62, "mean_Å": 2.94}}, "charge_e": 1.24, "volume_Å³": 10.0, "moment_μB": 0.0}, "jump_Å": 2.39, "neighbours_left_behind": 6, "other_atoms_that_moved_over_1_Å": ["W 1.8"], "band": [[0.0, 0.0], [0.2, 0.23], [0.4, 0.43], [0.8, 0.78], [1.1, 1.08], [1.5, 0.96], [1.8, 1.05], [2.0, 0.64], [2.1, 0.38], [2.4, 0.33]], "other_bands'_tops_eV": ["1.08", "1.33 (unfinished)", "1.61 (unfinished)", "2.06 (unfinished)", "2.29 (unfinished)"], "moved_with_spin": true, "rise_in_the_cell's_pressure_from_start_to_top_GPa": -0.44}}, {"cell": 2, "solution_energy_eV": {"r²SCAN": -0.46, "PBEsol": -0.51, "RPBE": -0.24}, "barrier_eV": {"r²SCAN": 0.5, "PBEsol": 0.87, "RPBE": 0.78}, "top_over_the_element_eV": {"r²SCAN": 0.04, "PBEsol": 0.36}, "end_over_start_eV": {"r²SCAN": 0.2, "PBEsol": 0.29, "RPBE": 0.26}, "log10_of_the_hop's_rate_per_s": {"100 °C": {"r²SCAN": 6.1, "PBEsol": 1.1, "RPBE": 2.3, "spread": 5.0}, "400 °C": {"r²SCAN": 9.4, "PBEsol": 6.6, "RPBE": 7.3, "spread": 2.8}}, "in_r²SCAN": {"start's_distance_from_the_void_Å": 1.6, "at_the_start": {"neighbours": {"N": {"count": 4, "shortest_Å": 1.96, "mean_Å": 1.99}, "W": {"count": 8, "shortest_Å": 2.56, "mean_Å": 2.9}}, "charge_e": 1.4, "volume_Å³": 9.0, "moment_μB": 0.3, "cell's_moment_μB": 0.3, "moment's_size_in_each_method_μB": {"r²SCAN": 0.3, "PBEsol": 0.0, "RPBE": 0.0}}, "host_atoms_displaced_over_1_Å_at_the_start": {"N": 1, "W": 1}, "rise_in_the_cell's_pressure_on_insertion_GPa": 1.36, "estimated_change_at_a_relaxed_volume_eV": {"solution_energy": -0.03, "barrier": 0.0}, "at_the_top": {"neighbours": {"N": {"count": 6, "shortest_Å": 1.97, "mean_Å": 2.13}, "W": {"count": 12, "shortest_Å": 2.82, "mean_Å": 3.21}}, "charge_e": 1.61, "volume_Å³": 8.4, "moment_μB": 1.5, "cell's_moment_μB": 1.3, "moment's_size_in_each_method_μB": {"r²SCAN": 1.5, "PBEsol": 0.4, "RPBE": 1.0}}, "moving_most_across_the_top": "the guest", "at_the_end": {"neighbours": {"N": {"count": 5, "shortest_Å": 1.89, "mean_Å": 2.0}, "W": {"count": 8, "shortest_Å": 2.59, "mean_Å": 2.9}}, "charge_e": 1.55, "volume_Å³": 8.2, "moment_μB": 0.0}, "jump_Å": 2.29, "neighbours_left_behind": 7, "other_atoms_that_moved_over_1_Å": ["N 1.1", "W 1.1"], "band": [[0.0, 0.0], [0.4, 0.11], [0.7, 0.35], [1.0, 0.16], [1.1, 0.24], [1.1, 0.46], [1.4], [1.8, 0.47], [2.1, 0.57], [2.3, 0.32]], "other_bands'_tops_eV": ["0.70", "1.84 (unfinished)", "1.94 (unfinished)"], "moved_with_spin": true, "rise_in_the_cell's_pressure_from_start_to_top_GPa": -0.05}}, {"cell": 2, "solution_energy_eV": {"r²SCAN": -0.62, "PBEsol": -0.57, "RPBE": -0.42}, "barrier_eV": {"r²SCAN": 1.3, "PBEsol": 1.29, "RPBE": 1.14}, "top_over_the_element_eV": {"r²SCAN": 0.68, "PBEsol": 0.73, "RPBE": 0.72}, "end_over_start_eV": {"r²SCAN": 0.0, "PBEsol": 0.09, "RPBE": -0.25}, "log10_of_the_hop's_rate_per_s": {"100 °C": {"r²SCAN": -4.7, "PBEsol": -4.6, "RPBE": -2.5, "spread": 2.2}, "400 °C": {"r²SCAN": 3.4, "PBEsol": 3.5, "RPBE": 4.6, "spread": 1.2}}, "host_settled_in_another_run_by_eV": {"r²SCAN": 0.64}, "in_r²SCAN": {"start's_distance_from_the_void_Å": 0.5, "at_the_start": {"neighbours": {"N": {"count": 5, "shortest_Å": 1.98, "mean_Å": 2.01}, "W": {"count": 8, "shortest_Å": 2.53, "mean_Å": 2.81}}, "charge_e": 1.44, "volume_Å³": 7.8, "moment_μB": 0.0}, "host_atoms_displaced_over_1_Å_at_the_start": {"N": 1, "W": 1}, "rise_in_the_cell's_pressure_on_insertion_GPa": 2.72, "estimated_change_at_a_relaxed_volume_eV": {"solution_energy": -0.14, "barrier": -0.03}, "at_the_top": {"neighbours": {"N": {"count": 5, "shortest_Å": 2.06, "mean_Å": 2.16}, "W": {"count": 9, "shortest_Å": 2.46, "mean_Å": 2.99}}, "charge_e": 1.32, "volume_Å³": 9.2, "moment_μB": 0.0}, "moving_most_across_the_top": "N, 2.1 Å from the guest", "at_the_end": {"neighbours": {"N": {"count": 3, "shortest_Å": 1.79, "mean_Å": 1.85}, "W": {"count": 7, "shortest_Å": 2.35, "mean_Å": 2.74}}, "charge_e": 1.3, "volume_Å³": 8.3, "moment_μB": 0.0}, "jump_Å": 2.31, "neighbours_left_behind": 9, "other_atoms_that_moved_over_1_Å": [], "band": [[0.0, 0.0], [0.2, 0.32], [0.9, 1.35], [0.6, 0.73], [0.1, 0.45], [0.8, 0.84], [1.9, 0.95], [2.1, 0.78], [2.1, 0.55], [2.2, 0.42], [2.3, -0.06]], "other_bands'_tops_eV": ["1.61", "1.57 (unfinished)", "1.57 (unfinished)", "1.58 (unfinished)", "2.02 (unfinished)", "2.03 (unfinished)"], "moved_with_spin": false, "rise_in_the_cell's_pressure_from_start_to_top_GPa": 0.3}}, {"cell": 3, "barrier_eV": {"PBEsol": 1.48, "RPBE": 1.17}, "end_over_start_eV": {"PBEsol": 0.93, "RPBE": 0.76}, "log10_of_the_hop's_rate_per_s": {"100 °C": {"r²SCAN": -5.6, "PBEsol": -7.1, "RPBE": -3.0, "spread": 4.1}, "400 °C": {"r²SCAN": 2.9, "PBEsol": 2.1, "RPBE": 4.4, "spread": 2.3}}, "in_r²SCAN": {"start's_distance_from_the_void_Å": 1.5, "at_the_start": {"neighbours": {"N": {"count": 5, "shortest_Å": 1.98, "mean_Å": 2.03}, "W": {"count": 8, "shortest_Å": 2.69, "mean_Å": 2.94}}, "charge_e": 1.48, "volume_Å³": 8.6, "moment_μB": 0.6, "cell's_moment_μB": 0.7, "moment's_size_in_each_method_μB": {"r²SCAN": 0.6, "PBEsol": 0.0, "RPBE": 0.0}}, "host_atoms_displaced_over_1_Å_at_the_start": {"W": 1}, "rise_in_the_cell's_pressure_on_insertion_GPa": 1.98, "estimated_change_at_a_relaxed_volume_eV": {"solution_energy": -0.07, "barrier": -0.13}, "at_the_top": {"neighbours": {"N": {"count": 4, "shortest_Å": 1.92, "mean_Å": 1.96}, "W": {"count": 10, "shortest_Å": 2.52, "mean_Å": 3.03}}, "charge_e": 1.44, "volume_Å³": 8.5, "moment_μB": 0.0}, "moving_most_across_the_top": "N, 1.9 Å from the guest", "at_the_end": {"neighbours": {"N": {"count": 3, "shortest_Å": 1.9, "mean_Å": 1.91}, "W": {"count": 8, "shortest_Å": 2.54, "mean_Å": 2.76}}, "charge_e": 1.07, "volume_Å³": 9.6, "moment_μB": 0.0}, "jump_Å": 2.18, "neighbours_left_behind": 7, "other_atoms_that_moved_over_1_Å": ["N 1.2"], "band": [[0.0, 0.0], [1.4, 1.31], [1.6, 1.41], [1.6, 0.71], [1.8, 0.24], [2.0, 1.04], [2.2, 0.84]], "band's_warnings": ["neb_end_point"], "other_bands'_tops_eV": ["2.11", "2.05 (to no well)", "2.89 (unfinished)", "3.14 (unfinished)", "2.05 (unfinished)"], "moved_with_spin": true, "rise_in_the_cell's_pressure_from_start_to_top_GPa": 1.47}}, {"cell": 3, "barrier_eV": {"r²SCAN": 1.46, "PBEsol": 1.36, "RPBE": 1.41}, "end_over_start_eV": {"r²SCAN": 1.02, "PBEsol": 0.78, "RPBE": 0.76}, "log10_of_the_hop's_rate_per_s": {"100 °C": {"r²SCAN": -6.8, "PBEsol": -5.5, "RPBE": -6.2, "spread": 1.3}, "400 °C": {"r²SCAN": 2.2, "PBEsol": 3.0, "RPBE": 2.6, "spread": 0.8}}, "in_r²SCAN": {"start's_distance_from_the_void_Å": 1.1, "at_the_start": {"neighbours": {"N": {"count": 2, "shortest_Å": 1.84, "mean_Å": 1.88}, "W": {"count": 9, "shortest_Å": 2.55, "mean_Å": 2.95}}, "charge_e": 1.25, "volume_Å³": 9.6, "moment_μB": 0.0, "atoms_near": "N -1.75 -0.57 0.17; N 0.93 -1.07 1.29; W 0.05 2.43 0.77; W 2.29 -1.31 -0.29; W -1.88 -0.51 -1.92; W 0.70 -0.52 -2.63; N -0.06 1.33 2.53; W -2.56 1.27 0.28; W 1.79 0.45 2.30; N 1.13 2.57 -0.97; W -0.60 2.07 -2.05; N -1.41 -2.64 -1.71; N -0.85 0.51 -3.38; W 3.03 1.80 -0.10; W 0.50 -3.11 -1.68; N 1.54 -3.23 0.03"}, "host_atoms_displaced_over_1_Å_at_the_start": {"N": 2, "W": 2}, "rise_in_the_cell's_pressure_on_insertion_GPa": 3.64, "estimated_change_at_a_relaxed_volume_eV": {"solution_energy": -0.22, "barrier": -0.07}, "at_the_top": {"neighbours": {"N": {"count": 4, "shortest_Å": 1.82, "mean_Å": 2.06}, "W": {"count": 8, "shortest_Å": 2.55, "mean_Å": 3.02}}, "charge_e": 1.43, "volume_Å³": 10.0, "moment_μB": 0.4, "cell's_moment_μB": 0.4, "moment's_size_in_each_method_μB": {"r²SCAN": 0.4, "PBEsol": 0.0, "RPBE": 0.0}}, "moving_most_across_the_top": "the guest", "at_the_end": {"neighbours": {"N": {"count": 3, "shortest_Å": 1.93, "mean_Å": 2.1}, "W": {"count": 9, "shortest_Å": 2.55, "mean_Å": 2.98}}, "charge_e": 1.27, "volume_Å³": 9.5, "moment_μB": 0.7, "cell's_moment_μB": 0.6, "moment's_size_in_each_method_μB": {"r²SCAN": 0.7, "PBEsol": 0.0, "RPBE": 0.0}}, "jump_Å": 2.92, "neighbours_left_behind": 7, "other_atoms_that_moved_over_1_Å": [], "band": [[0.0, 0.0], [0.1, 0.17], [0.3, 0.41], [0.6, 0.78], [1.2, 1.46], [1.7, 0.84], [1.8, 0.88], [1.9, 0.88], [2.0, 0.75], [2.4, 1.14], [2.9, 0.89]], "band's_warnings": ["neb_end_point"], "other_bands'_tops_eV": ["1.59", "1.59 (unfinished)", "1.86 (unfinished)", "1.97 (unfinished)", "4.27 (unfinished)"], "moved_with_spin": true, "rise_in_the_cell's_pressure_from_start_to_top_GPa": 0.53}}], "run_times": ["a search for paths on the learned potential PET-MAD-S 1.6 (109 atoms): 2,408 s on 16 vCPUs (AMD EPYC).", "r²SCAN relaxations and elastic bands in our DFT code, for a guest in a void, 14 runs (109 atoms): 1,256 to 13,657 s each on 16 vCPUs (AMD EPYC, AMD EPYC 9755, Intel Xeon).", "searches for saddles and their ends with a learned potential, and not DFT, 10 runs (109 atoms): 44 to 222 s each on one shared H100.", "r²SCAN relaxations and elastic bands in our DFT code, for a guest in a void, 7 runs (109 atoms): 69 to 206 s each on one H100.", "a search for paths on the learned potential PET-MAD-S 1.6, 5 runs (109 atoms): 1,361 to 2,799 s each on 4 vCPUs (AMD EPYC, Intel Xeon).", "searches for lower electronic states, and single points in r²SCAN, PBEsol and RPBE, in our DFT code, 6 runs (108 to 109 atoms): 37 to 114 s each on one H100.", "searches for lower electronic states, and single points in r²SCAN, PBEsol and RPBE, in our DFT code (109 atoms): 3,913 s on 16 vCPUs (AMD EPYC 9755).", "r²SCAN relaxation of an element's crystal in our DFT code (1 atoms): 10 s on 8 vCPUs (AMD EPYC).", "PBEsol relaxation of an element's crystal in our DFT code (1 atoms): 8 s on 8 vCPUs (AMD EPYC).", "RPBE relaxation of an element's crystal in our DFT code (1 atoms): 8 s on 8 vCPUs (AMD EPYC).", "searches for lower electronic states, and single points in r²SCAN, PBEsol and RPBE, in our DFT code, 3 runs (108 atoms): 32 to 42 s each on one H200."]}